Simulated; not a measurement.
{"formula": "Ba2AgIn", "space_group": "P4/mmm", "property": "electric field gradients and quadrupole couplings", "method": {"name": "r²SCAN", "program": "dft", "known_error": "In our tests on 74 crystals, 83 quadrupole couplings of various elements lay typically 10% from the measured ones, and within 25% four times in five, though small ones can be far off."}, "notes": ["The gradients are for atoms at rest. Vzz is the tensor's principal value of largest size. A coupling is the size of eQVzz/h, for the isotope's tabulated quadrupole moment Q (Stone, IAEA, INDC(NDS)-0833, 2021).", "Spin–orbit coupling is left out, which can move the gradients at and beside In. In our tests it moved some heavy elements' by next to nothing, and Bi's in Bi₂Se₃ by over half."], "caution": "Some of these results are doubtful; see the notes after them.", "structure": {"cell": {"a": 6.019, "c": 4.04}, "sites": [["Ba", "2e", 0, 0.5, 0.5], ["Ag", "1a", 0, 0, 0], ["In", "1c", 0.5, 0.5, 0]], "relaxed_in": "r²SCAN", "starting_structure": "a calculated one from the Alexandria database"}, "values": {"sites": {"Ba": {"Vzz_1e21_V_per_m2": -4.78, "asymmetry": 0.19, "isotope": "137Ba", "quadrupole_coupling_size_MHz": 27.3, "highest_NQR_line_MHz": 13.7}, "Ag": {"Vzz_1e21_V_per_m2": 1.78, "asymmetry": 0.0}, "In": {"Vzz_1e21_V_per_m2": 6.84, "asymmetry": 0.0, "Vzz_axis": "along c", "isotope": "115In", "quadrupole_coupling_size_MHz": 128, "highest_NQR_line_MHz": 21.3}}}, "ground_state": {"method": "r²SCAN", "program": "dft", "energy_above_hull_meV_per_atom": 51, "magnetic_order": "none"}, "notes_on_the_results": {"notes": ["By Löwdin's projections, In's p orbital along the axis of Vzz holds 0.62 electrons, and the two across it 0.77 each on average. These counts move charge from anions to cations, so they compare only between sites with like neighbours, and to about 0.03 electron. In our tests an imbalance of under 0.2 electron followed the gradient poorly.", "At Ba and Ag, a coarser mesh of k-points may change the gradient by up to a quarter, or by 0.04 × 10²¹ V/m² where it is small.", "The remaining notes are on the crystal's structure and ground state.", "Another structure of this formula, one from Alexandria in space group P2_1/m, lies 20 meV per atom below the crystal."]}, "run_times": {"this_property": ["r²SCAN single point with electric field gradients (4 atoms, 6,760 k-points): 25 s on 16 vCPUs (Intel Xeon).", "r²SCAN single point with electric field gradients (4 atoms, 2,816 k-points): 44 s on 4 vCPUs (Intel Xeon).", "r²SCAN single point (4 atoms, 1,408 k-points): 24 s on 4 vCPUs (Intel Xeon).", "Together these used 11 vCPU-minutes."]}}